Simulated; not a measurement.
{"formula": "Cr3B4", "space_group": "Immm", "property": "relaxed structure and ground state", "method": {"name": "RPBE", "program": "dft", "in_general": "The crystal is relaxed with density functional theory in a plane-wave PAW code, using RPBE, a GGA functional, with spin. DFT starts from a learned potential's guess (PET-MAD or PET-OMat) where that lies near the starting structure, and from the starting structure too where the guess goes far. A few collinear magnetic orders are tried wherever a moment survives, and the relaxation keeps the starting symmetry unless such an order lowers it. All this is at 0 K, for perfectly ordered crystals, without zero-point energy, spin–orbit coupling, a Hubbard U or long-range dispersion forces."}, "values": {"volume_Å3_per_atom": 8.12, "density_g_per_cm3": 5.82, "formation_energy_eV_per_atom": -0.44, "band_gap_eV": 0.0, "magnetic_order": "none"}, "structure": {"cell": {"a": 2.954, "b": 2.939, "c": 13.088}, "sites": [["Cr", "2a", 0, 0, 0], ["Cr", "4j", 0.5, 0, 0.1857], ["B", "4i", 0, 0, 0.4336], ["B", "4j", 0.5, 0, 0.36]], "relaxed_in": "RPBE", "starting_structure": "a measured one from the Crystallography Open Database", "before_relaxation": {"space_group": "Immm", "cell": {"a": 2.952, "b": 2.986, "c": 13.02}, "sites": [["Cr", "2a", 0, 0, 0], ["Cr", "4j", 0.5, 0, 0.1861], ["B", "4i", 0, 0, 0.4351], ["B", "4j", 0.5, 0, 0.3607]]}}, "measured": ["Measured at an unlisted temperature: a = 2.952 Å, b = 2.986 Å and c = 13.020 Å (Acta Chemica Scandinavica, 1961; COD 1511725). The relaxed volume is 1.0% smaller. In the measured cell, the relaxed fractional coordinates put every atom within 0.02 Å of its measured place."], "notes_on_the_results": {"notes": ["Relaxed Cr₃B₄: space group Immm, 7 atoms in the primitive cell, 8.12 Å³ per atom, 5.82 g/cm³", "Neighbours: Cr1 has 12 B (8 at 2.26 and 4 at 2.35 Å) and 8 Cr (4 at 2.84, 2 at 2.94 and 2 at 2.95 Å). Cr2 has 7 B (2 at 2.14, 4 at 2.17 and 1 at 2.28 Å) and 10 Cr at 2.68 to 2.95 Å. B1 has 3 B (1 at 1.74 and 2 at 1.76 Å) and 6 Cr (2 at 2.14 and 4 at 2.26 Å). B2 has 2 B at 1.76 Å (114° apart) and 7 Cr (4 at 2.17, 1 at 2.28 and 2 at 2.35 Å).", "Formation energy: −0.440 eV per atom, from antiferromagnetic bcc Cr (space group Im-3m) and α-rhombohedral B (space group R-3m).", "Magnetism: no moments. No lower state came from starting with parallel or opposed spins.", "Band gap (RPBE): none, so it is a metal. The density of states at the Fermi level, averaged over about 0.1 eV, is 0.69 per eV per atom."]}, "run_times": {"this_calculation": ["RPBE single point, 15 runs: from 4 s (7 atoms, 576 k-points, light settings) to 10 s (7 atoms, 576 k-points, spin-polarised, light settings) on 4 vCPUs (AMD EPYC), summing to 95 s.", "RPBE single point, 2 runs (14 atoms, spin-polarised, light settings): 5 s (256 k-points) and 12 s (288 k-points) on 16 vCPUs (AMD EPYC).", "RPBE relaxation (7 atoms, 675 k-points, 8 steps): 9 s on 4 vCPUs (AMD EPYC).", "RPBE relaxation, 4 runs (spin-polarised): from 6 s (7 atoms, 576 k-points, 8 steps) to 37 s (14 atoms, 288 k-points, 9 steps) on 16 vCPUs (AMD EPYC), summing to 64 s.", "RPBE single point, 2 runs (7 atoms, 512 k-points, spin-polarised, light settings): 6 to 14 s each on 4 vCPUs (AMD EPYC).", "RPBE single point (14 atoms, 288 k-points, spin-polarised, light settings): 11 s on 16 vCPUs (AMD EPYC).", "RPBE single point with band energies (7 atoms, 800 k-points, bands at 623 k-points): 10 s on 4 vCPUs (AMD EPYC).", "Together these used 33 vCPU-minutes."]}}